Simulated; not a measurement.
{"formula": "ZnNiAl4O8", "space_group": "R3m", "property": "orbital make-up of the electronic states", "method": {"name": "r²SCAN+U (U = 2.4 eV on Ni), with Löwdin's projections of the states", "program": "our DFT code", "known_error": "In our tests on eleven compounds of Cr to Ni, VASP's U, which acts on other orbitals than our DFT code's, gave the d states 1 to 9 points more of the valence edge, in one made the lowest empty state another band's, and moved the d states' centre up by up to 0.4 eV and the anion's p down by up to 0.6 in the five where those were compared, while another choice of orbitals often changes a share by 10 to 60% of itself."}, "notes": ["Our DFT code projects the states on free atoms' orbitals, made orthogonal by Löwdin's method, and our own script averages over energy, so counts and shares are approximate.", "A shell's centre is the mean energy of the middle 80% of its filled states, over all its element's atoms, and its marks are the means around their 10% and 90% points. Its count includes its share of the bonds, so a formally empty shell has one too.", "What a shell has below the lowest energy that is counted, as in the 2s bands of N, O and F, is left out, so its count can be short.", "In our tests against measurement (in arXiv:1505.05245 and arXiv:2007.11150), r²SCAN put the d states of Zn and Cd 1.6 to 3.2 eV too high.", "Energies are from the valence-band top, and states are counted down to −12 eV, or −17 for Zn 3d. A shell may have gaps between its marks, so its centre is a mean and needn't be a level. Weight in a distant band can pull a mark far out, and the centre too.", "The U lowers the filled states of the shell that it acts on and raises the empty ones, so these figures depend on its size.", "The shares of the highest filled and the lowest empty state are means over any states that are degenerate with them. Those within 0.3 eV can differ, since a flatter band nearby can outweigh that state.", "The rest of the states lies in shells that aren't named, such as most elements' outer s, or in no orbital, as between the atoms. Most metals' empty p shells aren't projected on, so their neighbours' counts and shares take in part of that weight.", "The remaining notes are on the crystal's structure and ground state.", "In our tests on oxides of divalent Mn or Ni, the gap in r²SCAN with a U was mostly too narrow, by up to 1.8 eV.", "r²SCAN+U can choose the wrong magnetic order, or give one to a crystal that really has none."], "structure": {"cell": {"a": 5.697, "c": 14.111}, "sites": [["Zn", "3a", 0, 0, 0], ["Ni", "3a", 0, 0, 0.2532], ["Al", "3a", 0, 0, 0.625], ["Al", "9b", 0.1669, 0.8331, 0.4589], ["O", "3a", 0, 0, 0.3919], ["O", "3a", 0, 0, 0.861], ["O", "9b", 0.1477, 0.8523, 0.713], ["O", "9b", 0.1845, 0.8155, 0.2033]], "relaxed_in": "r²SCAN+U (U = 2.4 eV on Ni)", "starting_structure": "a calculated one, made by putting other elements into a structure from the Materials Project or the Crystallography Open Database and relaxing it with the learned potential PET-OMat"}, "values": {"filled_shells": {"Zn 3d": {"electrons_per_atom": 9.9, "centre_eV": -4.55, "lower_mark_eV": -6.0, "upper_mark_eV": -2.2}, "Ni 3d": {"electrons_per_atom": 8.1, "centre_eV": -3.07, "lower_mark_eV": -5.7, "upper_mark_eV": -0.9}, "Al 3p": {"electrons_per_atom": 0.7, "centre_eV": -4.53, "lower_mark_eV": -6.3, "upper_mark_eV": -2.3}, "O 2p": {"electrons_per_atom": 5.2, "centre_eV": -3.54, "lower_mark_eV": -6.4, "upper_mark_eV": -1.3}}, "shares_within_0.3_eV_of_the_valence_band_top_percent": {"O 2p": 50, "Ni 3d": 46, "the rest": 3}, "shares_within_0.3_eV_of_the_conduction_band_bottom_percent": {"Ni 3d": 86, "O 2p": 9, "Al 3p": 1, "the rest": 5}, "shares_of_the_highest_filled_state_percent": {"O 2p": 54, "Ni 3d": 43, "the rest": 2}, "shares_of_the_lowest_empty_state_percent": {"Ni 3d": 87, "O 2p": 7, "Al 3p": 1, "the rest": 5}}, "ground_state": {"method": "r²SCAN+U", "program": "our DFT code", "energy_above_hull_meV_per_atom": 31, "magnetic_order": "antiferromagnetic"}, "notes_on_the_results": {"notes": ["The remaining notes are on the crystal's structure and ground state.", "The crystal's structure is within 0.1 Å of space group F-43m.", "The crystal's relaxation began in space group F-43m with 14 atoms in the primitive cell, and didn't keep that symmetry."]}, "run_times": {"this_property": ["Our DFT code, r²SCAN+U single point with density of states (28 atoms, 108 k-points, 864-point k-mesh for the density of states, spin-polarised): 3.9 min on 16 vCPUs (AMD EPYC)."]}}